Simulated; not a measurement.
{"formula": "ZnS", "space_group": "P3m1", "property": "spontaneous polarisation and its reversal", "method": {"name": "r²SCAN, by the Berry phase along a path from a relaxed non-polar structure, at 0 K", "program": "The DFT code, with our own scripts for that structure, the path, the branch and the barrier", "known_error": "The error of these figures isn't known, since our tests against measurement counted no such run."}, "notes": ["Of six far references that were found, DFT was given only the two that a learned potential, PET-OMat, chose after relaxing each itself. No value here is the potential's.", "References were sought only in the crystal's primitive cell. An antipolar order that needs a larger cell wasn't tried, and could lie far lower, even below the crystal.", "The search can miss a real ferroelectric, as in our tests it did NaNO₂, which reverses by turning its groups.", "The remaining notes are on the crystal's structure and ground state.", "The gap in r²SCAN is typically 20 to 30% too narrow, by our tests."], "caution": "Some of these results are doubtful; see the notes after them.", "structure": {"cell": {"a": 3.809, "c": 24.933}, "sites": [["Zn", "1a", 0, 0, 0], ["Zn", "1a", 0, 0, 0.2502], ["Zn", "1a", 0, 0, 0.5004], ["Zn", "1b", "1/3", "2/3", 0.125], ["Zn", "1b", "1/3", "2/3", 0.3754], ["Zn", "1b", "1/3", "2/3", 0.7502], ["Zn", "1c", "2/3", "1/3", 0.6252], ["Zn", "1c", "2/3", "1/3", 0.8752], ["S", "1a", 0, 0, 0.0936], ["S", "1a", 0, 0, 0.3439], ["S", "1a", 0, 0, 0.594], ["S", "1b", "1/3", "2/3", 0.2187], ["S", "1b", "1/3", "2/3", 0.4691], ["S", "1b", "1/3", "2/3", 0.8439], ["S", "1c", "2/3", "1/3", 0.7188], ["S", "1c", "2/3", "1/3", 0.9688]], "relaxed_in": "r²SCAN", "starting_structure": "a calculated one from the Materials Project"}, "values": {"spontaneous_polarisation_μC_per_cm2": null, "switching_barrier_upper_bound_meV_per_atom": null, "polar_well_depth_upper_bound_meV_per_atom": null, "ideal_switching_field_upper_bound_MV_per_cm": null}, "ground_state": {"method": "r²SCAN", "program": "dft", "energy_above_hull_meV_per_atom": 0, "magnetic_order": "none"}, "notes_on_the_results": {"notes": ["This run failed a check, so its figures are only in these notes, as calculated, and aren't given as values. The route that was found is so long and so high that it says little of the crystal's own polarisation.", "The polarisation came out as 63.7 μC/cm², along +c. The polarisation is the change from the reference, a non-polar structure halfway to the reversed crystal, on the one branch that the Berry phase follows over 11 points of a path from there to the crystal, which are interpolated and not relaxed. It is the charge that this route carries, and one that moves other atoms, or turns whole molecules, can give another size or the opposite sign.", "Relaxed with its symmetry held, the reference has space group R-3m, and came out 178 meV per atom above the crystal.", "With its own axes and origin, it has a = 3.891 Å and c = 77.283 Å, with Zn at 6c (0, 0, 0.0644), Zn at 6c (0, 0, 0.1395), Zn at 6c (0, 0, 0.2213), Zn at 6c (0, 0, 0.347), S at 6c (0, 0, 0.1059), S at 6c (0, 0, 0.1878), S at 6c (0, 0, 0.3136) and S at 6c (0, 0, 0.3966).", "From the reference to the crystal, the crystal's sites move along the polarisation by Zn1 +0.63, Zn2 +1.26, Zn3 +1.38, Zn4 +0.19, Zn5 +0.31, Zn6 +0.24, Zn7 +0.93, Zn8 +1.32, S1 −0.14, S2 −0.02, S3 +0.06, S4 +0.02, S5 +0.14, S6 +0.08, S7 −0.08 and S8 −0.06 Å, measured from the mean of the S atoms. The largest shift in any direction is 1.91 Å, of Zn.", "Barrier to reversal: at most 205 meV per atom, at 57% of the way from the crystal to the reference. The points between the two are interpolated and not relaxed, so the hump may be far smaller or absent on a better path, and another route could be easier. Without the hump, the barrier would be the reference's own height.", "Ideal switching field: at most 61.0 MV/cm, from the path's steepest slope of the energy against the polarisation, with the whole crystal turning over at once. Real crystals switch at far lower fields, by moving the walls between domains, if they don't break down first.", "The path has a gap at every point that was calculated, and the reference's is 2.10 eV.", "Another reference, in space group R-3m, lies 156 meV per atom above the crystal, so the polar well is at most that deep. Its unrelaxed path's barrier is 397 meV per atom. It gives the same polarisation.", "The search found only far references, which take a large shear, or a shift of over 1.2 Å for some atom or 0.56 Å as a root mean square. A real crystal may well not switch by so long a route."]}, "run_times": {"this_property": ["The learned potential PET-OMat, screening of polarisation-switching paths (16 atoms, 6 paths): 35 s on 4 vCPUs (AMD EPYC).", "r²SCAN relaxation, 6 runs (16 atoms): from 6 s (36 k-points, 2 steps) to 19 s (140 k-points, 2 steps) on 16 vCPUs, summing to 74 s.", "r²SCAN single point with band energies, 3 runs (16 atoms, 36 k-points): from 8 s (bands at 29 k-points) to 17 s (bands at 126 k-points) on 16 vCPUs (AMD EPYC), summing to 36 s.", "r²SCAN single point with band energies, 4 runs (16 atoms, 36 k-points): from 12 s (bands at 12 k-points) to 18 s (bands at 15 k-points) on 4 vCPUs (AMD EPYC), summing to 55 s.", "r²SCAN single point with Berry-phase polarisation, 12 runs (16 atoms): from 65 s to 2.1 min (both of those: 98 k-points) on 4 vCPUs (AMD EPYC), summing to 22 min.", "r²SCAN single point with Berry-phase polarisation, 10 runs (16 atoms, 162 k-points): 81 s to 2.0 min each on 16 vCPUs (AMD EPYC), summing to 18 min.", "Together these used 6.8 vCPU-hours."]}}